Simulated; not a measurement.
{"formula": "La2ZnPdO6", "space_group": "P2_1/c", "property": "point defect", "of": {"defect": "La on Zn's site"}, "method": {"name": "HSE06 supercell at one k-point, with the atoms held where r²SCAN left them after a search in PBEsol, and corrected for its size", "program": "VASP 6.6.1, with our DFT code for the band gap and the permittivities, and pydefect 0.10.1 for the correction"}, "notes": ["Charges from +1 to −1 were calculated, in a supercell of 80 atoms whose images lie 11.2 Å apart. There, at one mean-value k-point, away from Γ, VASP relaxed eight defect structures with PBEsol, and then, with r²SCAN, the best at each charge that the defect held. A relaxation stops, often at its first step in the second functional, once it is predicted to gain under 4 meV more in the first or 8 meV in the second, and that gain is counted. One that runs out of steps may have up to 50 meV left. The size correction (after Kumagai and Oba) uses a static permittivity of 22 to 23 by axis.", "Only the nearest neighbours are listed, so longer bonds may be left out.", "In such a compound of Pd, HSE06's gap may be too wide as well as too narrow, and the levels' depths err with it.", "The remaining notes are on the crystal's structure and ground state.", "The gap of an oxide of Zn, Cd, In or tetravalent Sn in r²SCAN is often half the real one."], "caution": "Some of these results are doubtful; see the notes after them.", "structure": {"cell": {"a": 5.583, "b": 5.652, "c": 9.673, "beta": 125.22}, "sites": [["La", "4e", 0.2594, 0.0451, 0.7496], ["Zn", "2a", 0, 0, 0], ["Pd", "2d", 0.5, 0, 0.5], ["O", "4e", 0.169, 0.0186, 0.253], ["O", "4e", 0.2573, 0.7064, 0.0448], ["O", "4e", 0.3409, 0.213, 0.0456]], "relaxed_in": "r²SCAN", "starting_structure": "a calculated one from the Alexandria database"}, "values": {"host_band_gap_eV": 2.94, "stable_charges": [1, 0], "further_charges_may_be_stable": true, "transition_levels": [{"charges": "+1/0", "above_valence_band_eV": 2.5, "below_conduction_band_eV": 0.44}]}, "ground_state": {"method": "r²SCAN", "program": "our DFT code", "energy_above_hull_meV_per_atom": 0, "magnetic_order": "none"}, "notes_on_the_results": {"notes": ["VASP then ran HSE06 on two of the defect's structures and on the perfect cell, with the atoms held. Those are the states that were stable in r²SCAN or might become so, with any other spin that lay lowest in PBEsol but that neither of the two could hold, and the hybrid hasn't tested any other charge. The valence-band top is the perfect cell's highest level, moved by r²SCAN's step from its k-point to the true top, and the gap of 2.9 eV is HSE06's by our DFT code.", "As the Fermi level rises through the gap, the defect's charge goes from +1 to 0. (+1/0) lies 2.50 eV above the valence-band top and 0.44 eV below the conduction-band bottom. No negative state was found to be stable in the gap (but no starting structure put a second electron into the first one's distortion).", "Counting from the valence-band top, the study from r²SCAN's energies, in the same gap, has (+1/0) at 2.59 eV. That study's energy at a charge of 0 isn't plain r²SCAN's, whose self-interaction tends to spread a carrier. The trapped electron's energy is taken from its orbital, as calculated in the same structure without that carrier. Not all of that study's levels are settled.", "At a charge of +1, it has 6 O at 2.26 Å, where Zn had 6 O at 2.07 Å. At a charge of 0, with one unpaired electron and 58% of the atoms' spin on one Pd, it has 6 O at 2.25 Å, where Zn had 6 O at 2.07 Å.", "With self-interaction taken out, the study in r²SCAN traps an electron 0.34 eV from the conduction-band bottom, at a charge of 0. Methods can differ by half an eV or more on such a carrier, even on one structure.", "Where La has a partly filled d or f shell, its levels are less sure, since its structures and spins come from semilocal functionals, and a hybrid too can misplace such a shell. At a charge of −1 the extra electrons spread widely from each of the search's usual starting structures that settled in PBEsol, whose conduction band lies too low. So three distorted starting structures were relaxed again at a k-point where that band lies 0.17 eV higher. None gave a settled structure with those electrons localised in the gap. A DX centre isn't ruled out."], "on_the_method": {"known_error": "This sort of defect wasn't checked systematically, but donors' levels deeper than 0.1 eV were 0.3 eV from measured ones on average, and anion vacancies' 0.5 eV."}}, "run_times": {"this_property": ["Our DFT code, r²SCAN single point (20 atoms, 36 k-points): 16 s on 4 vCPUs (Intel Xeon).", "Our DFT code, HSE06 single point (20 atoms, 32 k-points): 1.9 min on 16 vCPUs (Intel Xeon).", "Our DFT code, r²SCAN single point with band energies (20 atoms, 72 k-points, bands at 4 k-points): 24 s on 4 vCPUs (Intel Xeon).", "Our DFT code, r²SCAN DFPT Γ-point phonons, permittivity and Born charges with their ground state (20 atoms, 75 k-points, further k-points of its own for the field's response): 82 s on 16 vCPUs (Intel Xeon).", "pydefect, finite-size charge corrections, 12 runs: 2 to 3 s each on 4 vCPUs (AMD EPYC), summing to 27 s.", "Its runs, timed or not, include those on the perfect crystal, and the semilocal search for the defect's structures."]}}